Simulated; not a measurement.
{"formula": "La2VAgN", "space_group": "P4/mmm", "property": "electric field gradients and quadrupole couplings", "method": {"name": "r²SCAN", "program": "dft", "known_error": "In our tests on 74 crystals, none a known magnet or with a U, 83 quadrupole couplings lay typically 10% from the measured ones, but small ones can be far off, and in four salts with nearly degenerate d orbitals Fe's Mössbauer splittings were mostly 1.6 to 3 times too large."}, "notes": ["The gradients are for atoms at rest. Vzz is the tensor's principal value of largest size. A coupling is the size of eQVzz/h, for the isotope's tabulated quadrupole moment Q (Stone, IAEA, INDC(NDS)-0833, 2021).", "The gradients are those of the magnetic state, whose order, uneven filling of the orbitals or slight distortion can give a site a gradient or an asymmetry that the structure's symmetry forbids. Where it makes a site's atoms differ, the largest is given. An NQR line leaves out the hyperfine field of that order, which would split it.", "The remaining notes are on the crystal's structure and ground state.", "r²SCAN can give a metal moments that are too large, or that the real one lacks, and can choose the wrong order."], "caution": "Some of these results are doubtful; see the notes after them.", "structure": {"cell": {"a": 5.336, "c": 3.883}, "sites": [["La", "2e", 0, 0.5, 0.5], ["V", "1a", 0, 0, 0], ["Ag", "1c", 0.5, 0.5, 0], ["N", "1b", 0, 0, 0.5]], "relaxed_in": "r²SCAN", "starting_structure": "a calculated one from the Alexandria database"}, "values": {"sites": {"La": {"Vzz_1e21_V_per_m2": -17.5, "asymmetry": 0.11, "isotope": "139La", "quadrupole_coupling_size_MHz": 87.0, "highest_NQR_line_MHz": 18.6}, "V": {"Vzz_1e21_V_per_m2": -16.0, "asymmetry": 0.0, "Vzz_axis": "along c (towards a neighbouring N)", "isotope": "51V", "quadrupole_coupling_size_MHz": 20.1, "highest_NQR_line_MHz": 4.3}, "Ag": {"Vzz_1e21_V_per_m2": 4.46, "asymmetry": 0.0}, "N": {"Vzz_1e21_V_per_m2": -3.77, "asymmetry": 0.0, "isotope": "14N", "quadrupole_coupling_size_MHz": 1.87, "highest_NQR_line_MHz": 1.4}}}, "ground_state": {"method": "r²SCAN", "program": "dft", "energy_above_hull_meV_per_atom": 35, "magnetic_order": "ferromagnetic"}, "notes_on_the_results": {"notes": ["By Löwdin's projections, V's d orbitals hold 3.72 electrons, and dxy + dx²−y² − (dxz + dyz)/2 − dz² is +0.18, with z along the axis of Vzz. These counts move charge from anions to cations, so they compare only between sites with like neighbours, and to about 0.03 electron. A positive imbalance makes Vzz more positive, but uneven p orbitals, which aren't counted, often outweigh it.", "At La, Ag and N, a coarser mesh of k-points may change the gradient by up to a quarter, or by 0.04 × 10²¹ V/m² where it is small."]}, "run_times": {"this_property": ["r²SCAN single point with electric field gradients (5 atoms, 3,564 k-points, spin-polarised): 22 s on 16 vCPUs (AMD EPYC).", "r²SCAN single point with electric field gradients (5 atoms, 1,584 k-points, spin-polarised): 1.7 min on 4 vCPUs (Intel Xeon).", "r²SCAN single point (5 atoms, 800 k-points, spin-polarised): 32 s on 4 vCPUs (AMD EPYC).", "Together these used 15 vCPU-minutes."]}}